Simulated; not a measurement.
{"formula": "Rb4OTe", "space_group": "Cmcm", "property": "band gap", "method": {"name": "HSE06, without phonons or spin–orbit coupling, but for the values that name the coupling", "program": "dft", "known_error": "In our tests on 150 semiconductors to which it gave 1 to 4 eV, HSE06 missed the measured gap by 0.3 eV on average, and was up to about 1 eV too narrow in ionic ones."}, "notes": ["The change that spin–orbit coupling makes to the gap is from HSE06 made self-consistent with it.", "Coordinates of k are in the reciprocal axes of the conventional cell."], "values": {"band_gap_eV": 2.18, "gap_type": "indirect", "valence_top_at": "zone-boundary point k = (0, 1, 0)", "conduction_bottom_at": "Γ", "least_direct_gap_eV": 2.22, "least_direct_gap_at": "Γ", "band_gap_with_spin_orbit_eV": 2.17, "least_direct_gap_with_spin_orbit_eV": 2.22}, "structure": {"cell": {"a": 5.694, "b": 18.806, "c": 7.825}, "sites": [["Rb", "4a", 0, 0, 0], ["Rb", "4c", 0, 0.4202, 0.25], ["Rb", "8f", 0, 0.1915, 0.501], ["O", "4c", 0, 0.8952, 0.25], ["Te", "4c", 0, 0.6225, 0.25]], "relaxed_in": "r²SCAN+rVV10", "starting_structure": "a calculated one from the Alexandria database"}, "ground_state": {"method": "r²SCAN+rVV10", "program": "dft", "energy_above_hull_meV_per_atom": 19, "band_gap_eV": 1.41, "band_gap_with_spin_orbit_eV": 1.41, "magnetic_order": "none"}, "run_times": {"this_property": ["HSE06 single point (12 atoms, 48 k-points): 20 s on 32 vCPUs (Intel Xeon).", "HSE06 single point with band energies (12 atoms, 15 k-points, bands at 1 k-point): 7 s on 16 vCPUs (AMD EPYC).", "HSE06+SOC single point with band energies (12 atoms, 15 k-points, bands at 1 k-point): 57 s on 32 vCPUs (Intel Xeon).", "Together these used 43 vCPU-minutes."]}}